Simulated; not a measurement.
{"formula": "BiSbTe3", "space_group": "P2_1/m", "property": "Seebeck coefficient against doping and temperature", "of": {"carriers": "holes"}, "method": {"name": "Boltzmann equation at a constant relaxation time, on r²SCAN's bands with spin–orbit coupling and without rVV10", "program": "The DFT code and BoltzTraP2 26.3.1", "known_error": "In our tests on 18 doped crystals with gaps under 1 eV in r²SCAN, it missed 76 measured coefficients by 24 μV/K in the median, and nine in ten by under 100. Our checks add no k-points between the lines that a note describes, so a value can occasionally be off by several times what they show, above all where many bands cross near an edge, as in a supercell."}, "notes": ["The undoped values hang on the gap, and the coefficient above all on the assumption that electrons and holes have the same relaxation time.", "Each mass is that of one parabolic band with as many holes and the same conductivity or Seebeck coefficient. Those are of the holes alone, and count the undoped crystal's own among them.", "The values without an axis are for grains of all orientations side by side. In so low a symmetry the axes are the conductivity's principal ones, which are found anew at each doping and temperature.", "While one sign of carrier conducts, the coefficient depends on how the relaxation time changes with energy, and not on its length. The second set of values has scattering in proportion to the density of states, which in doped crystals missed measurements by more, nearly always falling short, and sometimes had the wrong sign.", "The highest power factor is sought among the dopings of 10¹⁷ to 10²¹ per cm³ that give the coefficient the carriers' own sign, and leave the Fermi level within 0.5 eV of the gap.", "Doping only moves the Fermi level in the static crystal's bands, which is crude at 10²¹ per cm³. Phonon drag and polarons are left out, and whether the crystal can be so doped or so heated isn't calculated.", "The remaining notes are on the crystal's structure and ground state.", "The ground state's two gaps alone don't show whether spin–orbit coupling has inverted the bands.", "Without spin–orbit coupling, the gap in r²SCAN+rVV10 of a compound of Pb, Bi or Po can be far wider than the real one, as it is in PbTe and Bi₂Te₃.", "With spin–orbit coupling a gap in r²SCAN+rVV10 is usually too narrow, unless the bands are inverted, so it needn't be nearer the real one than the gap without."], "caution": "Some of these results are doubtful; see the notes after them.", "values": {"net_doping_per_cm3": [1e+18, 1e+19, 1e+20, 1e+21], "seebeck_coefficient_microvolt_per_K": {"300 K": [366, 377, 205, 57], "600 K": [-26, 77, 260, 99], "900 K": [-20, -2, 146, 130]}, "seebeck_coefficient_with_scattering_by_density_of_states_microvolt_per_K": {"300 K": [172, 265, 107, 31], "600 K": [-178, -128, 149, 65], "900 K": [-130, -125, -36, 88]}, "seebeck_coefficient_by_axis_microvolt_per_K": {"best conducting": {"300 K": [367, 342, 221, 61], "600 K": [-34, 71, 268, 101], "900 K": [-31, -12, 142, 131]}, "second": {"300 K": [358, 402, 176, 57], "600 K": [-62, 38, 237, 111], "900 K": [-71, -56, 94, 148]}, "third": {"300 K": [374, 400, 221, 52], "600 K": [44, 139, 276, 82], "900 K": [79, 97, 211, 105]}}, "conductivity_over_relaxation_time_1e18_per_ohm_m_s": {"300 K": [0.064, 0.46, 4.4, 32], "600 K": [1.2, 1.2, 3.6, 27], "900 K": [4.0, 3.9, 4.6, 23]}, "conductivity_over_relaxation_time_by_axis_1e18_per_ohm_m_s": {"best conducting": {"300 K": [0.076, 0.56, 5.2, 44], "600 K": [1.6, 1.5, 4.6, 36], "900 K": [5.4, 5.3, 6.1, 31]}, "second": {"300 K": [0.071, 0.51, 4.7, 28], "600 K": [1.2, 1.2, 3.3, 24], "900 K": [3.9, 3.8, 4.0, 21]}, "third": {"300 K": [0.044, 0.32, 3.2, 25], "600 K": [0.84, 0.87, 2.9, 21], "900 K": [2.6, 2.7, 3.6, 17]}}, "undoped_seebeck_coefficient_microvolt_per_K": {"300 K": -71, "600 K": -37, "900 K": -22}, "undoped_seebeck_coefficient_with_scattering_by_density_of_states_microvolt_per_K": {"300 K": -238, "600 K": -182, "900 K": -131}, "undoped_seebeck_coefficient_by_axis_microvolt_per_K": {"best conducting": {"300 K": -109, "600 K": -46, "900 K": -33}, "second": {"300 K": -23, "600 K": -73, "900 K": -73}, "third": {"300 K": -78, "600 K": 33, "900 K": 77}}, "undoped_conductivity_over_relaxation_time_1e18_per_ohm_m_s": {"300 K": 0.048, "600 K": 1.2, "900 K": 4.0}, "undoped_conductivity_over_relaxation_time_by_axis_1e18_per_ohm_m_s": {"best conducting": {"300 K": 0.058, "600 K": 1.6, "900 K": 5.4}, "second": {"300 K": 0.052, "600 K": 1.2, "900 K": 3.9}, "third": {"300 K": 0.034, "600 K": 0.84, "900 K": 2.6}}, "undoped_carriers_of_each_sign_per_cm3": {"300 K": 4.2e+17, "600 K": 1.3e+19, "900 K": 5.5e+19}, "fermi_level_below_the_valence_band_top_eV": {"300 K": [-0.09, -0.04, 0.03, 0.15], "600 K": [-0.14, -0.12, -0.03, 0.14], "900 K": [-0.16, -0.15, -0.09, 0.11]}, "conductivity_mass_in_electron_masses": {"300 K": [0.61, 0.61, 0.65, 0.87], "600 K": [0.8, 0.8, 0.82, 1.1], "900 K": [1.0, 1.0, 1.0, 1.2]}, "seebeck_mass_in_electron_masses": {"300 K": [1.9, 1.9, 2.2, 1.9], "600 K": [2.0, 2.0, 2.1, 1.8], "900 K": [1.9, 1.9, 1.9, 1.7]}, "highest_power_factor_over_relaxation_time_1e10_W_per_m_K2_s": {"300 K": 21, "600 K": 36, "900 K": 41}, "doping_at_that_power_factor_per_cm3": {"300 K": 3e+20, "600 K": 4e+20, "900 K": 7e+20}, "seebeck_coefficient_at_that_power_factor_microvolt_per_K": {"300 K": 140, "600 K": 172, "900 K": 159}, "gap_of_these_bands_eV": 0.23}, "structure": {"cell": {"a": 7.435, "b": 4.305, "c": 11.295, "beta": 100.95}, "sites": [["Bi", "2e", 0.1388, 0.25, 0.1425], ["Sb", "2e", 0.2649, 0.25, 0.5002], ["Te", "2e", 0.5365, 0.25, 0.3373], ["Te", "2e", 0.7418, 0.25, 0.0193], ["Te", "2e", 0.9635, 0.25, 0.6655]], "relaxed_in": "r²SCAN+rVV10", "starting_structure": "a calculated one from the Alexandria database"}, "ground_state": {"method": "r²SCAN+rVV10", "program": "dft", "energy_above_hull_meV_per_atom": 40, "magnetic_order": "none"}, "notes_on_the_results": {"notes": ["The undoped crystal's own electrons and holes change the coefficient by 10 μV/K or more up to 10¹⁸ per cm³ at 300 K, up to 10²⁰ at 600 K and up to 10²⁰ at 900 K, and the second set's often at heavier doping and lower temperature too. Those values, of which some even have their sign reversed, hang on the gap, and on giving electrons and holes the same relaxation time. r²SCAN usually makes a gap too narrow. HSE06 gives these bands a gap of 0.33 eV.", "The bands have a gap of 0.23 eV, against a gap of 0.65 eV without spin–orbit coupling.", "Within 0.3 eV of their top, the valence bands have maxima at a point near k = (0.12, 0, −0.03) (2 valleys), at a point near k = (0.06, 0.27, −0.42) (4 valleys, 0.04 eV lower), at a point near k = (0, 0.15, 0.5) (2 valleys, 0.06 eV lower), at a point near k = (0.29, 0.1, 0.39) (4 valleys, 0.07 eV lower) and further off at other points. Here k is in the reciprocal axes of the conventional cell. Valleys with a barrier of under 15 meV between them count as one. Where two bands cross, the interpolation can make the crossing look like a valley.", "The sums count the calculated bands' states within 1.2 eV of the band edges, with BoltzTraP2's limit on the Fermi function's argument (fd._FD_XMAX) set to 60. For the second set, our script finds the mean squared velocity at each energy in bins of 0.005 meV, on up to eight randomly shifted k-meshes.", "BoltzTraP2 interpolated the bands from 1,310 k-points that symmetry leaves distinct, and misses further points near the edges by about 1 meV. The crystal's lattice planes lie up to 11.1 Å apart, so each k-point near a band edge was put on a line of 12 across the zone, at right angles to those planes. As a check, the sums were repeated with lines of half as many, and with a Fourier series that is smoother from one line to the next, and on a coarser mesh of the interpolated bands, each time with other random shifts. That changes the given tables of Seebeck coefficients and conductivities by 2% or less, with a coefficient's size taken as at least 86 μV/K and at most 500.", "The remaining notes are on the crystal's structure and ground state.", "Another structure of this formula, one from the Materials Project in space group R3m, lies 34 meV per atom below the crystal."]}, "run_times": {"this_property": ["r²SCAN single point, 2 runs (10 atoms): 11 s (24 k-points) and 26 s (120 k-points) on 4 vCPUs (AMD EPYC).", "r²SCAN single point with band energies, 2 runs (10 atoms, 72 k-points): 11 s (bands at 75 k-points) and 16 s (bands at 136 k-points) on 16 vCPUs (AMD EPYC).", "r²SCAN single point with band energies (10 atoms, 72 k-points, bands at 30 k-points): 24 s on 4 vCPUs (AMD EPYC).", "r²SCAN+SOC single point with band energies, 9 runs (10 atoms, 48 k-points): from 24 s (bands at 28 k-points) to 2.3 min (bands at 202 k-points) on 16 vCPUs, summing to 11 min.", "BoltzTraP2, band interpolation and Boltzmann transport, 4 runs (10 atoms, 10 bands): from 34 s to 67 s (both of those: 1,310 irreducible k-points) on 4 vCPUs (Intel Xeon), summing to 3.4 min.", "BoltzTraP2, band interpolation and search for valleys (10 atoms, 10 bands, 508 irreducible k-points): 12 s on 4 vCPUs (AMD EPYC).", "Together these used 3.5 vCPU-hours."]}}